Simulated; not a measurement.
{"formula": "CuNi3O4", "space_group": "Cmmm", "property": "a calculation that gave no result", "of": {"calculation": "magnetocrystalline anisotropy", "settings": {"functional": "r2SCAN", "self-consistent": false}}, "method": {"name": "magnetocrystalline anisotropy, for the crystal as relaxed in r²SCAN+U (U = 3 eV on Cu and 2.4 eV on Ni)", "program": "dft"}, "notes": ["The remaining notes are on the crystal's structure and ground state.", "In our tests on ten oxides and oxychlorides of divalent Cu, the gap in r²SCAN with a U missed measured ones by 0.4 eV on average, and was from 1.0 too narrow to 0.4 too wide.", "r²SCAN+U can choose the wrong magnetic order, or give one to a crystal that really has none.", "Where Cu is beyond divalent, the gap and the moments can be false: r²SCAN with a U gave both to LaCuO₃, whose films are paramagnetic metals (Wang et al., arXiv:2504.07369, 2025)."], "caution": "The crystal's structure or ground state is in some doubt; see the notes after the results.", "structure": {"cell": {"a": 5.833, "b": 8.761, "c": 2.904}, "sites": [["Cu", "2a", 0, 0, 0], ["Ni", "2b", 0.5, 0, 0], ["Ni", "4f", 0.25, 0.25, 0.5], ["O", "4h", 0.2368, 0, 0.5], ["O", "4i", 0, 0.2706, 0]], "relaxed_in": "r²SCAN+U (U = 3 eV on Cu and 2.4 eV on Ni)", "starting_structure": "a calculated one from the Materials Project"}, "ground_state": {"method": "r²SCAN+U", "program": "dft", "energy_above_hull_meV_per_atom": 35, "magnetic_order": "antiferromagnetic", "kind_of_order_is_decided_in_this_method": false}, "notes_on_the_results": {"notes": ["The anisotropy is not settled, since the spins' response to spin–orbit coupling comes out unstable. An unstable response may be the method's fault, or the calculated collinear order may be no minimum.", "The remaining notes are on the crystal's structure and ground state.", "Another structure of this formula, one from the Materials Project in space group C2/m, lies 18 meV per atom below the crystal.", "The magnetic order is undecided, since the lowest states are too close to rank with confidence."]}, "run_times": {"this_calculation": ["r²SCAN single point with force-theorem magnetic anisotropy, stopped by an error, 3 runs (16 atoms, 5×5×5 k-mesh, spin-polarised): 33 to 49 s each on 16 vCPUs (AMD EPYC), summing to 2.0 min."]}}